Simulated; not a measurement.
{"formula": "Y4MgS7", "space_group": "Cm", "property": "infrared spectrum", "method": {"name": "r²SCAN, from the harmonic vibrations at Γ and the Born charges", "program": "dft", "known_error": "In our tests of r²SCAN on 200 measured infrared and Raman lines of 41 crystals, half of the frequencies were within 1.6% and nine in ten within 7%, soft ones worst, but no intensity was compared with a measurement."}, "notes": ["By symmetry, the optical modes are 22A′ + 11A″, seen in both Raman and infrared spectra.", "Only a few kinds of bond are examined in naming a mode's motion, so it may also stretch others.", "The lines are at their harmonic, transverse frequencies. Stability away from Γ wasn't calculated. Intensities are areas, averaged over directions and for a mole of the formula as it's written. A relative one has the largest as 100. Brackets give the direction of the field that is absorbed. Only the main shares of the kinetic energy are given.", "The remaining notes are on the crystal's structure and ground state.", "The gap in r²SCAN is typically 20 to 30% too narrow, by our tests."], "structure": {"cell": {"a": 12.589, "b": 3.804, "c": 11.485, "beta": 105.22}, "sites": [["Y", "2a", 0, 0, 0], ["Y", "2a", 0.1176, 0, 0.4375], ["Y", "2a", 0.307, 0, 0.2018], ["Y", "2a", 0.6929, 0, 0.7961], ["Mg", "2a", 0.89, 0, 0.5844], ["S", "2a", 0.0378, 0, 0.7831], ["S", "2a", 0.2718, 0, 0.6515], ["S", "2a", 0.3394, 0, 0.953], ["S", "2a", 0.5048, 0, 0.516], ["S", "2a", 0.6602, 0, 0.0577], ["S", "2a", 0.7479, 0, 0.366], ["S", "2a", 0.9636, 0, 0.2211]], "relaxed_in": "r²SCAN", "starting_structure": "a calculated one from the Materials Project"}, "values": {"infrared_active_lines": 33, "strongest_line_cm-1": 211, "its_intensity_km_per_mol": 1276, "total_intensity_km_per_mol": 7072, "highest_polar_longitudinal_frequency_cm-1": 363, "lines": [{"frequency_cm-1": 32, "symmetry": "A′ (⊥ b)", "relative_intensity": 14, "raman_active": true, "kinetic_energy": "S 55%, Y 44%"}, {"frequency_cm-1": 63, "symmetry": "A″ (∥ b)", "relative_intensity": 0, "raman_active": true, "kinetic_energy": "Y 68%, S 27%"}, {"frequency_cm-1": 83, "symmetry": "A″ (∥ b)", "relative_intensity": 0, "raman_active": true, "kinetic_energy": "Y 78%, S 22%"}, {"frequency_cm-1": 96, "symmetry": "A′ (⊥ b)", "relative_intensity": 0, "raman_active": true, "kinetic_energy": "Y 76%, S 22%"}, {"frequency_cm-1": 99, "symmetry": "A″ (∥ b)", "relative_intensity": 0, "raman_active": true, "kinetic_energy": "Y 87%"}, {"frequency_cm-1": 114, "symmetry": "A′ (⊥ b)", "relative_intensity": 7, "raman_active": true, "kinetic_energy": "S 53%, Y 43%"}, {"frequency_cm-1": 122, "symmetry": "A′ (⊥ b)", "relative_intensity": 4, "raman_active": true, "kinetic_energy": "Y 74%, S 23%"}, {"frequency_cm-1": 136, "symmetry": "A′ (⊥ b)", "relative_intensity": 0, "raman_active": true, "kinetic_energy": "Y 69%, S 31%"}, {"frequency_cm-1": 137, "symmetry": "A″ (∥ b)", "relative_intensity": 2, "raman_active": true, "kinetic_energy": "Mg 47%, S 28%, Y 26%"}, {"frequency_cm-1": 145, "symmetry": "A′ (⊥ b)", "relative_intensity": 2, "raman_active": true, "kinetic_energy": "Y 68%, S 29%"}, {"frequency_cm-1": 159, "symmetry": "A′ (⊥ b)", "relative_intensity": 41, "raman_active": true, "kinetic_energy": "Y 52%, S 48%", "motion": "stretches Y–S"}, {"frequency_cm-1": 183, "symmetry": "A′ (⊥ b)", "relative_intensity": 3, "raman_active": true, "kinetic_energy": "S 69%, Mg 20%"}, {"frequency_cm-1": 187, "symmetry": "A″ (∥ b)", "relative_intensity": 16, "raman_active": true, "kinetic_energy": "S 64%, Mg 35%", "motion": "stretches Mg–S"}, {"frequency_cm-1": 192, "symmetry": "A′ (⊥ b)", "relative_intensity": 6, "raman_active": true, "kinetic_energy": "Y 60%, S 34%"}, {"frequency_cm-1": 197, "symmetry": "A′ (⊥ b)", "relative_intensity": 9, "raman_active": true, "kinetic_energy": "S 87%"}, {"frequency_cm-1": 205, "symmetry": "A″ (∥ b)", "relative_intensity": 37, "raman_active": true, "kinetic_energy": "S 80%, Y 19%", "motion": "stretches Y–S"}, {"frequency_cm-1": 211, "symmetry": "A″ (∥ b)", "relative_intensity": 100, "raman_active": true, "kinetic_energy": "S 78%, Y 20%", "motion": "stretches Y–S"}, {"frequency_cm-1": 215, "symmetry": "A″ (∥ b)", "relative_intensity": 4, "raman_active": true, "kinetic_energy": "S 81%, Y 19%", "motion": "stretches Y–S"}, {"frequency_cm-1": 216, "symmetry": "A′ (⊥ b)", "relative_intensity": 55, "raman_active": true, "kinetic_energy": "S 49%, Y 30%, Mg 21%"}, {"frequency_cm-1": 225, "symmetry": "A″ (∥ b)", "relative_intensity": 27, "raman_active": true, "kinetic_energy": "S 85%", "motion": "stretches Y–S"}, {"frequency_cm-1": 228, "symmetry": "A′ (⊥ b)", "relative_intensity": 34, "raman_active": true, "kinetic_energy": "S 55%, Y 23%, Mg 22%"}, {"frequency_cm-1": 246, "symmetry": "A′ (⊥ b)", "relative_intensity": 77, "raman_active": true, "kinetic_energy": "S 64%, Y 27%", "motion": "stretches Y–S"}, {"frequency_cm-1": 249, "symmetry": "A″ (∥ b)", "relative_intensity": 0, "raman_active": true, "kinetic_energy": "S 99%", "motion": "stretches Y–S"}, {"frequency_cm-1": 253, "symmetry": "A′ (⊥ b)", "relative_intensity": 14, "raman_active": true, "kinetic_energy": "Mg 66%, S 18%, Y 16%", "motion": "stretches Mg–S"}, {"frequency_cm-1": 257, "symmetry": "A′ (⊥ b)", "relative_intensity": 24, "raman_active": true, "kinetic_energy": "S 83%, Y 17%", "motion": "stretches Y–S"}, {"frequency_cm-1": 264, "symmetry": "A″ (∥ b)", "relative_intensity": 23, "raman_active": true, "kinetic_energy": "S 87%"}, {"frequency_cm-1": 272, "symmetry": "A′ (⊥ b)", "relative_intensity": 4, "raman_active": true, "kinetic_energy": "S 96%", "motion": "stretches Y–S"}, {"frequency_cm-1": 282, "symmetry": "A′ (⊥ b)", "relative_intensity": 2, "raman_active": true, "kinetic_energy": "S 75%"}, {"frequency_cm-1": 293, "symmetry": "A′ (⊥ b)", "relative_intensity": 26, "raman_active": true, "kinetic_energy": "S 89%", "motion": "stretches Y–S"}, {"frequency_cm-1": 313, "symmetry": "A′ (⊥ b)", "relative_intensity": 6, "raman_active": true, "kinetic_energy": "S 90%", "motion": "stretches Y–S"}, {"frequency_cm-1": 318, "symmetry": "A′ (⊥ b)", "relative_intensity": 6, "raman_active": true, "kinetic_energy": "S 88%", "motion": "stretches Y–S"}, {"frequency_cm-1": 329, "symmetry": "A′ (⊥ b)", "relative_intensity": 6, "raman_active": true, "kinetic_energy": "S 81%", "motion": "stretches Y–S"}, {"frequency_cm-1": 337, "symmetry": "A′ (⊥ b)", "relative_intensity": 1, "raman_active": true, "kinetic_energy": "S 88%", "motion": "stretches Y–S"}]}, "ground_state": {"method": "r²SCAN", "program": "dft", "energy_above_hull_meV_per_atom": 24, "magnetic_order": "none"}, "notes_on_the_results": {"notes": ["The Born charges, as means over directions and each element's atoms, are 3.86 for Y, 2.50 for Mg and −2.56 for S. A line's dipole needn't follow from the mean Born charges, since their principal values run from 3.11 to 4.59 for Y and from −3.12 to −1.69 for S."]}, "run_times": {"this_property": ["r²SCAN DFPT Γ-point phonons, permittivity and Born charges with their ground state (12 atoms, 80 k-points, 240-point k-mesh for the density and further k-points of its own for the field's response): 52 s on 16 vCPUs (AMD EPYC).", "r²SCAN DFPT Γ-point phonons with their ground state (12 atoms, 225 k-points): 1.9 min on 16 vCPUs (Intel Xeon).", "Together these used 45 vCPU-minutes."]}}